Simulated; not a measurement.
{"formula": "MgTaNi2", "space_group": "P4/mmm", "property": "electric field gradients and quadrupole couplings", "method": {"name": "r²SCAN", "program": "our DFT code", "known_error": "In our tests on 74 crystals, 83 quadrupole couplings of various elements lay typically 10% from the measured ones, and within 25% four times in five, though small ones can be far off."}, "notes": ["The gradients are for atoms at rest. Vzz is the tensor's principal value of largest size. A coupling is the size of eQVzz/h, for the isotope's tabulated quadrupole moment Q (Stone, IAEA, INDC(NDS)-0833, 2021).", "Spin–orbit coupling is left out, which can move the gradients at and beside Ta. In our tests it moved some heavy elements' by next to nothing, and Bi's in Bi₂Se₃ by over half.", "The gradient at Ni is less sure than the known error says. In our repeats of gradients over 0.3 × 10²¹ V/m² that passed our other checks, our DFT code's and VASP's sizes differed by over a quarter at 17 of 48 sites of Ni and 12 of 44 of Ir, against 4% of all others."], "caution": "Some of these results are doubtful; see the notes after them.", "values": {"sites": {"Ta": {"Vzz_1e21_V_per_m2": -0.71, "asymmetry": 0.0, "isotope": "181Ta", "quadrupole_coupling_size_MHz": 54.4, "highest_NQR_line_MHz": 11.7}, "Ni": {"Vzz_1e21_V_per_m2": -0.6, "asymmetry": 0.0, "isotope": "61Ni", "quadrupole_coupling_size_MHz": 2.35, "highest_NQR_line_MHz": 1.17}, "Mg": {"Vzz_1e21_V_per_m2": -0.04, "asymmetry": 0.0, "Vzz_axis": "along c", "isotope": "25Mg", "quadrupole_coupling_size_MHz": 0.207, "highest_NQR_line_MHz": 0.062}}}, "structure": {"cell": {"a": 2.828, "c": 6.95}, "sites": [["Ta", "1a", 0, 0, 0], ["Ni", "2h", 0.5, 0.5, 0.2491], ["Mg", "1b", 0, 0, 0.5]], "relaxed_in": "r²SCAN", "starting_structure": "a guess, made by putting other elements into a known structure and scaling its cell"}, "ground_state": {"method": "r²SCAN", "program": "our DFT code", "energy_above_hull_meV_per_atom": 105, "magnetic_order": "none"}, "notes_on_the_results": {"notes": ["At Ta and Ni, a coarser mesh of k-points may change the gradient by up to a quarter, or by 0.04 × 10²¹ V/m² where it is small."]}, "run_times": {"this_property": ["Our DFT code, r²SCAN single point with electric field gradients (4 atoms, 17,248 k-points): 16 s on 16 vCPUs (AMD EPYC).", "Our DFT code, r²SCAN single point with electric field gradients (4 atoms, 7,056 k-points): 31 s on 4 vCPUs (AMD EPYC).", "Together these used 6.3 vCPU-minutes."]}}